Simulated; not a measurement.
{"material": "amorphous SiO₂", "defect": "Ni in place of Si", "method": "These results are calculated by density functional theory, in the hybrid HSE06 unless a key names another functional. The film is modelled by 6 periodic cells, with no surface, which were chosen from 12 for a low energy, a wide gap and few dangling bonds. First the learned potential PET-MAD-S 1.6 quenched them from the melt at about 80 K/ps, with springs to keep hot anions from pairing. r²SCAN then aged each by keeping whichever of over 100 local disturbances lowered it, and r²SCAN+rVV10 relaxed it to zero stress. Plain r²SCAN then relaxed its atoms once more. Each site is a random Si atom of a cell. The film only relaxes about the defect, and isn't melted or annealed with it, so an impurity that was there during growth may be bonded otherwise. Our plane-wave PAW DFT code relaxed each charge at fixed volume and spin, first in r²SCAN (500 eV) from distorted starts and from the neighbouring charges' structures, and then in HSE06 (450 eV) from the best of those, at the k-point (¼, ¼, ¼), with Γ too for the band edges. Spin–orbit coupling and zero-point motion are left out. Charged cells have Kumagai and Oba's correction, and vertical levels that of Gake et al., both in our own code, with the film's dielectric constants from perturbation theory in r²SCAN, at Γ in one to three of its cells. A carrier that is trapped away from the defect gets a point charge of its own, even in a neutral cell. Where such a neutral has one pair and no spin, the defect's point charge is shifted by the dipole of the ions' moves. With a distant carrier the correction is rough, and can be off by more than the error stated below.", "known_error": "In our tests, mostly on vacancies, H and main-group guests in oxides and nitrides, a site's thermodynamic level in HSE06 moved by 0.05 eV in VASP at the same structures (root mean square), by 0.2 in a cell four times as large, and by 0.2 with 60% more starts, which moved a mean of six sites by 0.1. Most hardly moved, and a few by 1 eV or more. Those starts moved HSE06's vertical levels by 0.4 eV, and formation energies in both HSE06 and r²SCAN by 0.2, apart from two sites in Si₃N₄. Where we compared them, HSE06's gaps of such cells lay from about 1.5 eV under measured ones (SiO₂ and AlN) to about 1 over (Nb₂O₅), so whether a level near an edge is in a real film's gap isn't settled.", "check_against_measurements": "In HSE06, eleven vertical levels in amorphous oxides were 0.9 eV from measured absorption, photoemission and detrapping energies (root mean square), which misses our bar of 0.6, though an absorption also has the attraction that these leave out. The error in a change was 1.2 eV, against 2.1 for predicting none. HSE06's thermodynamic levels in two silicate glasses failed against redox potentials in melts: under 80% of pairs were in order, and changes were worse than predicting none. A melt compensates each charge and these cells don't, and the errors follow the defect's charge, by about 1 eV for each unit.", "warnings": ["Some of these results are doubtful; see the notes after them."], "definitions": "A level is the Fermi level at which two relaxed charges are equal in energy, whatever barrier lies between them. A vertical level keeps the atoms of its first charge, and has no attraction between electron and hole. Each method's edges are its own highest filled and lowest empty levels of the same cell with nothing added. They can be tail states, and they and the film's own traps can lie on the miscoordinated atoms that a fast quench leaves. U is the level at which a charge gains an electron less that at which it loses one. It is given only at sites where every carrier is on or beside the defect, and the spin on the Ni changes in both steps with no bond between anions made or broken, so its mean needn't be the difference of the mean levels. A carrier counts as spread if under about half of it lies in a sphere of 15 atoms' volume. So small a cell can't hold a shallow, hydrogen-like state. A state with no unpaired electron is spin-restricted. Each method has its own state of each charge, which is the lowest that it found before any correction, except that one with a spread carrier has to be 0.7 eV lower to count, and one with a carrier trapped elsewhere 0.5 eV. Charges that weren't tried can be lower, as the film itself can trap further carriers. A bond is any contact within 0.45 Å of the covalent radii's sum that no third atom bridges at over 80°. But two cations, or two anions, that have two N or O neighbours in common count as bonded only if they share a filled orbital near the gap. Formation energies have the Fermi level at the method's own valence edge, and exchange atoms with fcc Ni and Si. They leave out what the glass itself gained, where undoing the defect shows a gain. If the Ni held all the change, its formal valence would be the charge plus 4. An atom's spin or share is that in its Voronoi cell. Where a state lists contacts between the film's cations, two that have an N or O neighbour in common appear only if they share a filled orbital near the gap. A real bond can be missing from that list.", "charges_tried": ["+1", "0", "−1", "−2"], "charges_left_out_as_too_large_for_the_cell": ["−3"], "site": "3 of 6", "place_angstrom": [10.43, 5.05, 2.49], "bonds_of_the_Si_that_was_there_in_r2scan": "O at 1.59, O at 1.60, O at 1.60, O at 1.63 Å", "the_host_cells_atoms_by_number_of_bonds_in_r2scan": {"O": {"2": 72}, "Si": {"4": 36}}, "structure_before_relaxing_made_from_the_r2scan_host": {"lattice_angstrom": [[11.573, 0.278, -0.173], [0.278, 11.647, -0.398], [-0.173, -0.398, 12.012]], "positions_angstrom": {"O1": [11.55, 1.8, 0.83], "O2": [6.22, 11.76, 7.34], "O3": [9.06, 4.94, 7.55], "O4": [9.46, 1.67, 4.5], "O5": [2.82, 9.29, 10.07], "O6": [7.83, 0.16, 9.58], "O7": [5.97, 9.45, 3.18], "O8": [5.04, 8.09, 9.3], "O9": [9.36, 8.62, 0.98], "O10": [10.92, 0.62, 6.37], "O11": [7.13, 5.08, 9.16], "O12": [0.29, 8.32, 0.13], "O13": [6.18, 2.17, 6.28], "O14": [11.46, 4.52, 8.47], "O15": [6.84, 6.25, 6.73], "O16": [9.42, 6.23, 2.07], "O17": [9.95, 2.42, 8.13], "O18": [7.97, 3.73, 5.26], "O19": [4.25, 6.67, 6.3], "O20": [4.4, 7.66, 2.12], "O21": [3.64, 11.32, 11.55], "O22": [7.16, 9.54, 8.37], "O23": [1.06, 10.72, 11.32], "O24": [9.03, 8.34, 3.58], "O25": [0.81, 1.28, 8.5], "O26": [10.84, 4.31, 1.14], "O27": [2.21, 3.88, 9.85], "O28": [11.27, 8.5, 5.04], "O29": [9.69, 3.98, 3.41], "O30": [7.28, 8.12, 10.61], "O31": [9.84, 0.25, 11.17], "O32": [7.1, 7.46, 2.0], "O33": [9.38, 9.54, 9.69], "O34": [6.67, 11.41, 4.75], "O35": [1.03, 6.26, 1.43], "O36": [5.77, 2.05, 1.22], "O37": [2.91, 9.65, 0.79], "O38": [0.55, 5.64, 10.83], "O39": [10.62, 11.47, 8.32], "O40": [3.7, 2.53, 2.79], "O41": [3.81, 9.52, 7.5], "O42": [4.88, 0.26, 3.14], "O43": [10.87, 10.9, 0.81], "O44": [11.3, 9.16, 2.58], "O45": [2.97, 0.24, 9.46], "O46": [2.83, 4.79, 7.46], "O47": [3.2, 2.32, 7.94], "O48": [2.83, 7.27, -0.07], "O49": [8.33, 0.5, 6.56], "O50": [5.54, 6.06, 10.92], "O51": [5.14, 8.74, -0.09], "O52": [2.07, 9.24, 5.57], "O53": [10.55, 3.68, 5.95], "O54": [6.18, 2.53, 3.71], "O55": [4.28, 10.4, 4.9], "O56": [2.76, 7.27, 8.41], "O57": [4.34, 1.89, 10.96], "O58": [8.51, 7.28, 8.47], "O59": [1.81, 7.33, 3.75], "O60": [1.57, 6.69, 6.22], "O61": [5.64, 11.17, 9.85], "O62": [9.91, 10.68, 4.3], "O63": [0.06, 3.0, 11.02], "O64": [4.72, 4.18, 9.17], "O65": [2.75, 4.99, 2.92], "O66": [5.87, 7.0, 4.3], "O67": [11.7, 5.56, 3.37], "O68": [1.82, 3.33, 1.11], "O69": [5.49, 4.56, 5.28], "O70": [2.43, 0.01, 6.89], "O71": [6.23, 3.59, 11.29], "O72": [4.28, 4.17, 0.85], "Si73": [10.28, 3.91, 7.55], "Si74": [9.55, 11.15, 9.48], "Si75": [2.54, 10.13, 11.44], "Si76": [1.23, 6.99, 0.02], "Si77": [10.85, 9.31, 1.02], "Si78": [2.36, 0.97, 8.18], "Si79": [3.82, 8.29, 0.74], "Si80": [5.73, 7.65, 10.69], "Si81": [1.28, 7.89, 5.18], "Si82": [9.57, 0.42, 5.51], "Si83": [10.37, 9.19, 3.91], "Si84": [8.11, 8.6, 9.3], "Si85": [7.85, 5.89, 7.96], "Si86": [3.59, 8.6, 8.82], "Si87": [5.63, 6.13, 5.65], "Si88": [6.75, 11.07, 8.69], "Si89": [8.7, 7.67, 2.13], "Si90": [5.91, 4.7, 10.13], "Si91": [0.65, 4.19, 10.08], "Si92": [2.87, 6.34, 7.09], "Si93": [5.47, 10.8, 3.89], "Si94": [10.89, 1.11, 7.92], "Si95": [5.82, 7.87, 2.92], "Si96": [3.24, 10.19, 6.12], "Si97": [6.72, 0.65, 6.44], "Si98": [4.03, 0.35, 10.66], "Si99": [0.32, 3.05, 0.6], "Si100": [9.45, 3.27, 4.8], "Si101": [5.29, 3.13, 0.09], "Si102": [1.47, 5.98, 2.95], "Si103": [3.26, 3.78, 8.63], "Si104": [3.12, 3.77, 1.92], "Si105": [5.14, 1.8, 2.71], "Si106": [6.44, 3.27, 5.12], "Si107": [11.2, 0.36, 0.21], "Ni108": [10.43, 5.05, 2.49]}}, "gap_in_hse06_ev": 7.48, "gap_in_r2scan_ev": 6.37, "levels": [{"charges": "+1/0", "above_valence_edge_in_hse06_ev": 1.48, "below_conduction_edge_in_hse06_ev": 6.0, "above_valence_edge_in_r2scan_ev": -0.06}, {"charges": "0/−1", "above_valence_edge_in_hse06_ev": 2.13, "below_conduction_edge_in_hse06_ev": 5.34, "above_valence_edge_in_r2scan_ev": 1.98}, {"charges": "−1/−2", "above_valence_edge_in_hse06_ev": 5.45, "below_conduction_edge_in_hse06_ev": 2.03, "above_valence_edge_in_r2scan_ev": 4.92}], "vertical_levels": [{"from_charge": "+1", "to_charge": "0", "above_valence_edge_in_hse06_ev": 2.77, "below_conduction_edge_in_hse06_ev": 4.71}, {"from_charge": "0", "to_charge": "+1", "above_valence_edge_in_hse06_ev": -0.41, "below_conduction_edge_in_hse06_ev": 7.89, "notes_on_hse06": ["Here it lies within the valence band."]}, {"from_charge": "0", "to_charge": "−1", "above_valence_edge_in_hse06_ev": 3.4, "below_conduction_edge_in_hse06_ev": 4.07}, {"from_charge": "−1", "to_charge": "0", "above_valence_edge_in_hse06_ev": 1.23, "below_conduction_edge_in_hse06_ev": 6.25}, {"from_charge": "−1", "to_charge": "−2", "above_valence_edge_in_hse06_ev": 6.78, "below_conduction_edge_in_hse06_ev": 0.7}, {"from_charge": "−2", "to_charge": "−1", "above_valence_edge_in_hse06_ev": 4.16, "below_conduction_edge_in_hse06_ev": 3.32}], "u_by_charge_in_hse06_ev": {"−1": 3.31}, "states_in_hse06": [{"charge": "+1", "unpaired_electrons": 3, "carriers": "on or beside the defect", "lowest_of_the_charges_tried_at_fermi_levels": "below 1.48 eV", "formation_energy_in_r2scan_ev": 9.13, "correction_included_in_hse06_ev": 0.46, "bonds_of_the_added_Ni": "O at 1.73, O at 1.73, O at 1.96, O at 2.10 Å", "new_bonds_between_anions": ["O29–O67 at 1.44 Å"], "atoms_with_most_spin": [{"atom": "Ni108", "spin": 2.05}, {"atom": "O26", "spin": 0.39, "from_the_added_atom_angstrom": 1.7, "bonds": "Si at 1.63, Ni at 1.73 Å"}, {"atom": "O16", "spin": 0.31, "from_the_added_atom_angstrom": 1.7, "bonds": "Si at 1.62, Ni at 1.73 Å"}], "other_minima": [{"uncorrected_energy_over_this_in_hse06_ev": 0.83, "unpaired_electrons": 5}, {"uncorrected_energy_over_this_in_hse06_ev": 0.97, "unpaired_electrons": 3}, {"uncorrected_energy_over_this_in_hse06_ev": 0.98, "unpaired_electrons": 5}, {"uncorrected_energy_over_this_in_hse06_ev": 1.05, "unpaired_electrons": 1}, {"uncorrected_energy_over_this_in_hse06_ev": 1.06, "unpaired_electrons": 1}, {"uncorrected_energy_over_this_in_hse06_ev": 1.24, "unpaired_electrons": 3}, {"uncorrected_energy_over_this_in_hse06_ev": 1.3, "unpaired_electrons": 1}], "unpaired_electrons_tried_in_either_method": [1, 3, 5], "starts": {"HSE06": 10, "r²SCAN": 27}, "largest_force_ev_per_angstrom": 0.026, "relaxed_positions_of_atoms_that_moved_over_0.15_angstrom": {"O1": [11.91, 1.47, 0.88], "O2": [6.56, 12.11, 7.34], "O4": [10.03, 1.84, 4.36], "O5": [2.75, 9.04, 9.93], "O6": [7.9, 0.26, 9.74], "O7": [6.06, 9.66, 3.26], "O10": [11.07, 0.62, 6.39], "O11": [7.22, 4.91, 9.1], "O12": [0.17, 7.97, 0.29], "O13": [6.76, 2.52, 6.13], "O14": [11.4, 4.49, 8.7], "O16": [9.12, 6.27, 2.14], "O18": [8.49, 3.91, 4.61], "O19": [4.26, 6.39, 6.11], "O20": [4.33, 7.88, 2.36], "O21": [3.67, 11.05, 11.43], "O22": [7.2, 9.7, 8.38], "O23": [1.06, 10.48, 11.11], "O26": [10.61, 3.68, 0.84], "O29": [10.97, 4.27, 3.55], "O32": [6.98, 7.65, 2.03], "O34": [6.61, 11.7, 4.8], "O35": [0.5, 5.84, 1.79], "O37": [2.77, 9.46, 0.67], "O38": [0.55, 5.27, 11.18], "O40": [3.85, 2.67, 2.9], "O41": [3.73, 9.37, 7.37], "O43": [10.99, 10.73, 0.78], "O44": [11.29, 9.01, 2.61], "O46": [2.74, 4.64, 7.28], "O48": [2.63, 6.91, 0.6], "O49": [8.55, 0.64, 6.27], "O50": [5.56, 6.01, 10.68], "O51": [4.93, 8.4, -0.09], "O52": [2.07, 9.26, 5.36], "O53": [10.8, 3.77, 6.09], "O54": [6.46, 2.54, 3.54], "O56": [3.04, 7.0, 8.39], "O57": [4.08, 1.83, 11.02], "O58": [8.4, 7.3, 8.58], "O59": [1.6, 7.17, 3.83], "O61": [5.67, 11.36, 9.72], "O62": [10.12, 10.81, 4.13], "O63": [0.4, 2.65, 11.01], "O64": [4.76, 4.13, 8.94], "O66": [5.96, 7.3, 4.44], "O67": [11.82, 5.28, 4.11], "O68": [1.73, 3.3, 1.36], "O69": [5.97, 4.72, 4.89], "O71": [6.07, 3.52, 11.15], "Si75": [2.54, 9.9, 11.29], "Si76": [1.05, 6.64, 0.39], "Si79": [3.69, 8.14, 0.9], "Si82": [9.86, 0.53, 5.34], "Si86": [3.63, 8.47, 8.72], "Si87": [5.77, 6.18, 5.58], "Si88": [6.87, 11.26, 8.67], "Si89": [8.57, 7.79, 2.19], "Si90": [5.9, 4.62, 9.96], "Si91": [0.75, 4.0, 10.18], "Si92": [2.93, 6.2, 7.0], "Si93": [5.48, 10.98, 3.94], "Si95": [5.8, 8.09, 3.04], "Si97": [6.97, 0.93, 6.36], "Si99": [0.45, 2.72, 0.58], "Si100": [10.02, 3.41, 4.75], "Si101": [5.15, 3.11, 0.02], "Si102": [1.34, 5.74, 3.21], "Si106": [6.92, 3.43, 4.8], "Si107": [11.33, 0.15, 0.17], "Ni108": [10.29, 5.03, 1.88]}}, {"charge": "0", "unpaired_electrons": 2, "carriers": "on or beside the defect", "lowest_of_the_charges_tried_at_fermi_levels": "above 1.48 eV and below 2.13 eV", "formation_energy_in_r2scan_ev": 9.07, "bonds_of_the_added_Ni": "O at 1.72, O at 1.73, O at 1.75, O at 1.77 Å", "atoms_with_most_spin": [{"atom": "Ni108", "spin": 1.35}, {"atom": "O67", "spin": 0.2, "from_the_added_atom_angstrom": 1.8, "bonds": "Si at 1.64, Ni at 1.77 Å"}, {"atom": "O26", "spin": 0.17, "from_the_added_atom_angstrom": 1.8, "bonds": "Si at 1.62, Ni at 1.75 Å"}, {"atom": "O16", "spin": 0.13, "from_the_added_atom_angstrom": 1.7, "bonds": "Si at 1.61, Ni at 1.73 Å"}], "other_minima": [{"uncorrected_energy_over_this_in_hse06_ev": 0.13, "unpaired_electrons": 4}, {"uncorrected_energy_over_this_in_hse06_ev": 0.14, "unpaired_electrons": 2}, {"uncorrected_energy_over_this_in_hse06_ev": 0.2, "unpaired_electrons": 2}, {"uncorrected_energy_over_this_in_hse06_ev": 0.41, "unpaired_electrons": 0}, {"uncorrected_energy_over_this_in_hse06_ev": 0.49, "unpaired_electrons": 4}], "unpaired_electrons_tried_in_either_method": [0, 2, 4], "starts": {"HSE06": 8, "r²SCAN": 16}, "largest_force_ev_per_angstrom": 0.033, "relaxed_positions_of_atoms_that_moved_over_0.15_angstrom": {"O2": [6.29, 11.94, 7.34], "O13": [6.71, 2.34, 6.23], "O16": [9.25, 6.15, 1.96], "O18": [8.23, 3.89, 4.73], "O26": [10.6, 4.26, 0.88], "O29": [10.44, 3.47, 3.29], "O34": [6.62, 11.58, 4.76], "O48": [2.81, 7.22, 0.07], "O49": [8.4, 0.28, 6.6], "O67": [11.58, 5.75, 3.56], "O68": [1.65, 3.34, 1.3], "O69": [5.73, 4.59, 5.16], "O71": [6.09, 3.65, 11.31], "O72": [4.11, 4.17, 0.87], "Si97": [6.85, 0.74, 6.43], "Si100": [9.71, 3.19, 4.7], "Si106": [6.72, 3.34, 4.95]}}, {"charge": "−1", "unpaired_electrons": 3, "carriers": "on or beside the defect", "lowest_of_the_charges_tried_at_fermi_levels": "above 2.13 eV and below 5.45 eV", "formation_energy_in_r2scan_ev": 11.05, "correction_included_in_hse06_ev": 0.4, "bonds_of_the_added_Ni": "O at 1.79, O at 1.79, O at 1.80, O at 1.84 Å", "atoms_with_most_spin": [{"atom": "Ni108", "spin": 2.19}, {"atom": "O26", "spin": 0.19, "from_the_added_atom_angstrom": 1.8, "bonds": "Si at 1.57, Ni at 1.80 Å"}, {"atom": "O29", "spin": 0.19, "from_the_added_atom_angstrom": 1.8, "bonds": "Si at 1.56, Ni at 1.79 Å"}, {"atom": "O67", "spin": 0.18, "from_the_added_atom_angstrom": 1.8, "bonds": "Si at 1.59, Ni at 1.84 Å"}], "other_minima": [{"uncorrected_energy_over_this_in_hse06_ev": 0.45, "unpaired_electrons": 1}], "unpaired_electrons_tried_in_either_method": [1, 3], "starts": {"HSE06": 2, "r²SCAN": 18}, "largest_force_ev_per_angstrom": 0.029, "relaxed_positions_of_atoms_that_moved_over_0.15_angstrom": {"O2": [6.21, 11.9, 7.43], "O4": [9.27, 1.55, 4.74], "O10": [10.89, 0.51, 6.5], "O13": [6.55, 2.28, 6.32], "O16": [9.12, 6.12, 2.07], "O18": [8.14, 3.87, 4.99], "O26": [10.82, 4.31, 0.83], "O29": [10.13, 3.42, 3.3], "O31": [9.75, 0.19, 11.34], "O32": [7.04, 7.63, 1.94], "O34": [6.55, 11.53, 4.84], "O39": [10.64, 11.53, 8.5], "O49": [8.3, 0.21, 6.72], "O63": [0.29, 2.85, 10.95], "O67": [11.79, 5.58, 3.56], "Si82": [9.54, 0.27, 5.65], "Si100": [9.59, 3.15, 4.74], "Si106": [6.64, 3.31, 5.07]}}, {"charge": "−2", "unpaired_electrons": 2, "carriers": "on or beside the defect", "lowest_of_the_charges_tried_at_fermi_levels": "above 5.45 eV", "formation_energy_in_r2scan_ev": 15.97, "correction_included_in_hse06_ev": 1.66, "bonds_of_the_added_Ni": "O at 1.90, O at 1.90, O at 1.91, O at 1.96 Å", "atoms_with_most_spin": [{"atom": "Ni108", "spin": 1.77}], "unpaired_electrons_tried_in_either_method": [0, 2], "starts": {"HSE06": 1, "r²SCAN": 14}, "largest_force_ev_per_angstrom": 0.018, "relaxed_positions_of_atoms_that_moved_over_0.15_angstrom": {"O1": [11.78, 1.72, 0.78], "O2": [6.25, 12.01, 7.5], "O4": [9.29, 1.48, 4.8], "O6": [7.85, 0.21, 9.75], "O7": [6.01, 9.53, 3.36], "O9": [9.34, 8.83, 1.03], "O10": [10.87, 0.44, 6.58], "O13": [6.7, 2.32, 6.3], "O16": [9.2, 6.26, 1.77], "O18": [8.3, 3.83, 4.84], "O19": [4.37, 6.61, 6.18], "O20": [4.39, 7.84, 2.17], "O23": [0.98, 10.6, 11.18], "O26": [10.75, 4.23, 0.79], "O27": [2.31, 4.04, 9.71], "O28": [11.23, 8.34, 5.11], "O29": [10.51, 3.24, 3.37], "O31": [9.74, 0.09, 11.47], "O32": [7.03, 7.72, 1.88], "O34": [6.46, 11.58, 4.92], "O35": [1.06, 6.14, 1.52], "O39": [10.68, 11.54, 8.61], "O43": [11.15, 10.87, 1.01], "O44": [11.3, 9.03, 2.68], "O46": [2.97, 4.74, 7.28], "O49": [8.29, 0.14, 6.75], "O50": [5.47, 6.07, 10.75], "O53": [10.64, 3.5, 6.05], "O54": [6.31, 2.45, 3.72], "O55": [4.13, 10.44, 4.83], "O56": [2.93, 7.16, 8.36], "O62": [9.91, 10.51, 4.44], "O63": [0.41, 2.83, 10.97], "O64": [4.81, 4.1, 9.04], "O67": [11.72, 5.69, 3.66], "O69": [5.78, 4.55, 5.17], "Si74": [9.54, 11.16, 9.67], "Si76": [1.2, 6.88, 0.13], "Si82": [9.54, 0.2, 5.7], "Si83": [10.32, 9.02, 3.97], "Si87": [5.78, 6.12, 5.55], "Si92": [3.0, 6.31, 6.99], "Si97": [6.8, 0.73, 6.55], "Si100": [9.77, 3.05, 4.71], "Si102": [1.41, 5.93, 3.09], "Si106": [6.8, 3.3, 4.99], "Ni108": [10.34, 4.93, 2.5]}}], "notes_on_the_results": {"warnings": ["HSE06 often shares a hole between two O in silica, as at five of our six sites of Al there, where spin resonance finds it on one."]}}